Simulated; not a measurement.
{"formula": "BaWO4", "space_group": "I4_1/a", "property": "how the gap and the moments change with volume and pressure", "method": {"name": "a calculation under pressure, starting from the crystal as relaxed in optB88-vdW", "program": "VASP 6.6.1", "run_in": "optB88-vdW", "as_run": ["VASP calculated the response to pressure, in optB88-vdW."], "in_general": "The crystal is held at 2% less and more volume, or 1% if its gap is narrow, with its shape and atoms relaxed, in the ground state's own method and magnetic order. The gap is that method's own, and not a hybrid's. No slope counts where the two sides differ widely, as when another band edge or spin state takes over. Our DFT code or VASP gives each cell's forces, stress, moments and levels. Our DFT code relaxes the atoms, and our own scripts do so for VASP, whose stress they correct for its cutoff. They also choose the cells and take differences."}, "structure": {"origin_choice": 2, "cell": {"a": 5.644, "c": 12.718}, "sites": [["Ba", "4a", 0, 0.25, 0.125], ["W", "4b", 0, 0.25, 0.625], ["O", "16f", 0.1264, 0.0176, 0.704]], "relaxed_in": "optB88-vdW", "starting_structure": "a calculated one from the Materials Project"}, "values": {"gap's_slope_with_the_logarithm_of_the_volume_in_eV": 0.13, "gap's_slope_with_pressure_in_meV_per_GPa": -2.0, "least_direct_gap's_slope_with_the_logarithm_of_the_volume_in_eV": -0.32, "growth_of_the_moments_for_1%_more_volume_in_%": null, "bulk_modulus_under_hydrostatic_pressure_in_GPa": 63}, "notes_on_the_results": {"notes": ["VASP calculated the response to pressure, in optB88-vdW.", "Under pressure: with 2% less and more volume (steps of 0.02 in ln V), and the shape and atoms relaxed, the pressure changes by +1.31 and −1.21 GPa, which is a bulk modulus of 62.9 GPa. Each 1% of volume changes a by 0.27% and c by 0.45%.", "The optB88-vdW gap changes by −3 meV when squeezed and by +2 meV when stretched, so dE/d ln V is 0.13 eV and dE/dP is −2.0 meV per GPa.", "The least direct gap changes by +6 meV when squeezed and by −6 meV when stretched, so its dE/d ln V is −0.32 eV and its dE/dP is 5.0 meV per GPa."]}, "run_times": {"this_calculation": ["The learned potential PET-OMat, finite-difference Hessian to precondition DFT's relaxation, 7 runs (12 atoms): 9 to 11 s each on 4 vCPUs (AMD EPYC), summing to 71 s.", "VASP, optB88-vdW relaxation in a fixed cell, 7 runs (12 atoms, 200 k-points): from 2.2 min (1 step) to 6.3 min (4 steps) on 16 vCPUs, summing to 27 min.", "VASP, optB88-vdW single point with band energies, 3 runs (12 atoms, 4×4×4 k-mesh, bands at 44 k-points): 81 s to 2.0 min each on 16 vCPUs (AMD EPYC), summing to 5.0 min.", "Together these used 8.5 vCPU-hours."]}}